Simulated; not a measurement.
{"formula": "MnTiO3", "space_group": "R-3", "property": "the optical frequencies, with the atoms that move in each", "method": {"name": "lattice dynamics at Γ, starting from the crystal as relaxed in rVV10", "program": "VASP 6.6.1", "run_in": "rVV10", "as_run": ["VASP calculated the vibrations at Γ from displacements in rVV10, for the relaxed crystal, in its magnetic order."], "in_general": "The harmonic frequencies at the zone centre of the primitive cell are calculated in the ground state's own method and magnetic order, for a metal or an insulator. They leave out the longitudinal shift, anharmonicity and the rest of the zone, so they can't show that a crystal is stable. Against 15 or more crystals' measurements, r²SCAN's and HSE06's highest frequency was typically 2 or 3% off, more if soft. Our DFT code gives the force constants, or VASP the forces on displaced atoms, from which our own scripts take them. The scripts impose the crystal's symmetry and the acoustic sum rule, and find the modes."}, "notes": ["VASP calculated the vibrations at Γ from displacements in rVV10, for the relaxed crystal, in its magnetic order."], "structure": {"cell": {"a": 5.155, "c": 14.321}, "sites": [["Mn", "6c", 0, 0, 0.1424], ["Ti", "6c", 0, 0, 0.3535], ["O", "18f", 0.0153, 0.3709, 0.9215]], "relaxed_in": "rVV10", "starting_structure": "a measured one from the Crystallography Open Database"}, "values": {"lowest_optical_vibration_at_Γ_in_cm⁻¹": 155, "highest_vibration_at_Γ_without_the_longitudinal_shift_in_cm⁻¹": 616}, "notes_on_the_results": {"notes": ["Optical vibrations at Γ in cm⁻¹, each with the element that has the largest share of its kinetic energy: 155 (89% Mn), 180 (×2, 90% Mn), 199 (×2, 56% Mn), 206 (52% Mn), 227 (88% Ti), 248 (×2, 92% O), 268 (×2, 72% O), 307 (×2, 51% Ti), 346 (71% O), 349 (99% O), 382 (×2, 91% O), 435 (×2, 70% O), 439 (58% O), 448 (99% O), 482 (×2, 86% O), 562 (×2, 86% O), 599 (99% O), 616 (94% O). In a polar crystal these are the transverse frequencies.", "Each element's frequency in cm⁻¹, if one of its atoms moved in every primitive cell, all in step, with the other atoms held, as a root mean square over sites and directions: Mn 185, Ti 319 and O 411. The root mean square of all the frequencies at Γ, with the three acoustic ones as zero, is 359 cm⁻¹."]}, "run_times": {"this_calculation": ["VASP, rVV10 forces in one displaced cell for Γ phonons, 10 runs (10 atoms, 6×6×6 k-mesh, spin-polarised): 4.5 to 8.7 min each on 16 vCPUs, summing to 62 min."]}}